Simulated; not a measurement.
{"formula": "YSe2", "space_group": "P4/nmm", "property": "optical response and colour of a metal", "method": {"name": "r²SCAN", "program": "dft", "known_error": "In our tests on 21 metals, its reflectance near 633 nm missed the measured one by 4 percentage points in the median, but by 19 to 28 in copper, TiN and AuAl₂, and in an earlier test by 38 in VN."}, "notes": ["The spectrum is that of independent particles, without local fields or spin–orbit coupling. The free electrons' damping isn't calculated, but taken as 0.1 eV. The transitions between bands are smeared by 0.1 eV, and their lifetimes, which would smooth peaks and dips, are left out.", "The lowest plasmon is taken as the first energy at which ε₁ rises through zero with an ε₂ under 2, or under 5 if that zero is sharp. The strongest peak of energy loss can lie far higher. Over 8 eV ε₁ often grazes zero, so the plasmon can be many eV wide, and another zero could have counted. Its energy hasn't been tested against measurement."], "values": {"unscreened_plasma_energy_of_free_electrons_eV": 5.41, "least_unscreened_plasma_energy_over_polarisations_eV": 0.22, "polarisation_of_plasmon_and_onset": "across c", "lowest_plasmon_eV": 17.9, "interband_onset_eV": null, "reflectance_percent": {"450 nm": 18, "550 nm": 26, "633 nm": 49, "650 nm": 53}, "permittivity_at_633_nm": {"ε1": 1.5, "ε2": 1.8}, "dip_in_reflectance": {"wavelength_nm": 480, "reflectance_percent": 16}, "interband_ε2": {"0.5 eV": 2.0, "0.75 eV": 0.66, "1 eV": 0.43, "1.25 eV": 0.59, "1.5 eV": 0.8, "2 eV": 1.5, "3 eV": 2.2, "5 eV": 13}, "colour_CIELAB": {"L*": 61, "a*": 18, "b*": 20, "C*": 27}, "sunlight_absorbed_by_an_opaque_piece_percent": 48, "daylight_through_a_10_nm_film_percent": 69, "width_of_hyperbolic_range_eV": 1.72, "absorption_of_a_small_sphere_in_water_um2_per_um3": {"400 to 700 nm": 23, "700 to 1350 nm": 4.6}, "mean_interband_ε2_from_800_to_2500_nm": 0.72}, "structure": {"origin_choice": 2, "cell": {"a": 4.072, "c": 8.305}, "sites": [["Y", "2c", 0.25, 0.25, 0.2735], ["Se", "2a", 0.75, 0.25, 0], ["Se", "2c", 0.25, 0.25, 0.6305]], "relaxed_in": "r²SCAN", "starting_structure": "a calculated one from the Alexandria database"}, "ground_state": {"method": "r²SCAN", "program": "dft", "energy_above_hull_meV_per_atom": 43, "magnetic_order": "none"}, "notes_on_the_results": {"notes": ["A reflectance is a flat surface's at normal incidence, and the colour is that of its mirror reflection in daylight. They and ε are means over polarisations. The film is free-standing, and the sunlight is AM1.5G. The sphere is far smaller than the wavelength, and a value for a range is a mean over photon energy. The dip is the lowest clear local minimum from 390 to 750 nm, and its place is only rough.", "The crystal is so anisotropic that the film is calculated from the whole tensor of ε, and not from its mean. The film's value is the daylight that passes through flat grains which are much wider than the wavelength, averaged over all their orientations, for unpolarised light that falls face on. A single crystal 10 nm thick would pass 62 to 78%, depending on its orientation. A film whose grains are far smaller than its thickness would pass 69%, by Bruggeman's effective medium. We haven't tested either model of the grains against a measured film, and grains of a size between them can give a value outside both.", "The free electrons' plasma energy is 5.41 eV (6.6 across c and 0.2 along c). The plasmon is given for light polarised across c, where the crystal conducts best. That polarisation's ε₁ first rises through zero at 2.30 eV, but with an ε₂ of 2.3 that is too damped to count as a plasmon. With such a loss a zero counts only if its width is under a fifth of its energy, and this one's width is 0.62 eV. The lowest zero that is sharp, or has little loss, is the plasmon at 17.90 eV.", "Up to 8 eV, the mean ε₂ of the transitions between bands has a local peak of 13 at 5.1 eV. For light polarised across c, the ε₂ of the transitions between bands is already over 1 at 0.3 eV, the lowest energy that is looked at, so no onset is given. But it falls under 1 higher up. Counting only energies below 5 eV, it stays there longest from 0.75 eV, and that stretch ends at 1.52 eV. A clear window, in which it stays under 1 just above the plasmon, is looked for only where the plasmon lies under 5 eV.", "At 633 nm, by axis, ε is −3.0 + 2.3i across c and 10 + 0.94i along c. Depending on the polarisation, it reflects 59% across c and 28% along c, a contrast of 31 points.", "Between 0.5 and 5 eV, a small sphere of it in water absorbs with its most prominent peak at 1.92 eV, where its cross-section for each volume is 62 μm² per μm³ and ε is −3.5 + 2.2i for the polarisation that absorbs most. The sphere's plasmon needs ε₁ near −3.5 and a small ε₂.", "From 0.3 eV, the lowest energy that is looked at, to 2.02 eV the crystal is hyperbolic: ε₁ is negative for one polarisation and positive for another, and in both larger in size than ε₂. The loss matters least at 1.08 eV, where ε is −30 + 4.0i across c and 9.3 + 0.19i along c. Its upper end is set by the negative ε₁, and just beyond it ε is −2.3 + 2.4i across c.", "The remaining notes are on the crystal's structure and ground state.", "Another structure of this formula, one built by analogy with a form of PmSe₂, in space group P2_1/c, lies 20 meV per atom below the crystal."]}, "run_times": {"this_property": ["r²SCAN single point with independent-particle optics (6 atoms, 432 k-points, 94 bands, k·p interpolation between the k-points): 60 s on 4 vCPUs (Intel Xeon)."]}}